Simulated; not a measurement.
{"formula": "HoOCl", "space_group": "P4/nmm", "property": "lattice thermal conductivity", "of": {"temperature_K": 600}, "method": {"name": "the phonons' Boltzmann equation with three-phonon, four-phonon and isotope scattering, and wave-like tunnelling between branches, on forces from r²SCAN", "program": "Our DFT code, phono3py 4.13 and FourPhonon 1.3, with our own scripts for the force constants", "known_error": "In our test of r²SCAN near 300 K on 7 crystals with such strongly damped phonons, it was typically a factor of 1.4 from the measured value, and mostly too low."}, "notes": ["The conductivity is a mean over directions, for the perfect lattice as it is at 0 K, whether or not that survives to this temperature.", "The force constants were fitted to the forces in 108 randomly displaced supercells, with Born charges found by perturbation theory in our DFT code with r²SCAN.", "The strongest bonds set the cubic forces' share, which says little of a loosely held atom.", "The carriers' medians are weighted by the heat that each mode carries, and that of the free path needn't be the product of the other two. These medians follow whichever modes still carry the heat, so more scattering can raise them.", "The carriers' speed along a direction is only its part that way, and the figures that name no direction are of the mean.", "Branches are counted from the lowest at each wavevector.", "The phonons' mesh has 2,025 wavevectors, and a listed mode's share of the heat is that of all its equivalent wavevectors together. The modes nearest Γ also stand for the longer waves that the mesh misses, so their shares, and those of the lowest frequencies, depend on the mesh. The four-phonon rates are sampled at random, so the lifetime and share of a mode that is scattered mostly that way can be far off.", "Tunnelling between branches is in the conductivity, and is left out of the shares of the heat and of the medians.", "The 4f levels of Ho, which scatter phonons and hold heat in a real crystal, are left out.", "Wavevectors q are in the reciprocal axes of the conventional cell.", "Our tests of these vibrations against measurement had no crystal with a partly filled 4f shell in the core.", "The remaining notes are on the crystal's structure and ground state.", "A real form can lie above another if it is made at high pressure or temperature. DFT can also misrank two forms, as r²SCAN puts rutile above anatase, and hcp Co above bcc.", "Ho is calculated as trivalent, with its 4f electrons held in the core, so their moment and levels are left out. Its PAW file is pslibrary's, regenerated with an added f projector that was set by agreement with VASP.", "The gap in r²SCAN is usually too narrow, but the 4f levels that are left out, above all Pr's and Tb's, can really lie inside a wide gap, and make the real one narrower still."], "caution": "Some of these results are doubtful; see the notes after them.", "structure": {"origin_choice": 2, "cell": {"a": 3.851, "c": 6.69}, "sites": [["Ho", "2c", 0.25, 0.25, 0.1661], ["O", "2a", 0.75, 0.25, 0], ["Cl", "2c", 0.25, 0.25, 0.6309]], "relaxed_in": "r²SCAN", "starting_structure": "a measured one from the Crystallography Open Database"}, "values": {"conductivity_W_per_m_K": 2.6, "conductivity_by_axis_W_per_m_K": {"a": 3.5, "b": 3.5, "c": 0.74}, "isotopically_pure_conductivity_W_per_m_K": 2.6, "conductivity_in_100_nm_grains_W_per_m_K": 2.4, "conductivity_by_axis_within_one_100_nm_grain_W_per_m_K": {"a": 3.2, "b": 3.2, "c": 0.68}, "frequency_below_which_heat_is_carried_in_100_nm_grains_cm-1": {"50%": 115, "90%": 461}, "percent_of_heat_by_the_lowest_three_branches_in_100_nm_grains": 48, "lattice_thermal_diffusivity_mm2_per_s": 1.1, "isochoric_heat_capacity_MJ_per_m3_K": 2.4, "heat_carriers": {"median_free_path_nm": 3.2, "median_speed_km_per_s": 2.7, "median_lifetime_ps": 1.4, "percent_of_heat_capacity_that_carries_half_the_heat": 7.1}, "heat_carriers_along_the_best_direction": {"median_speed_km_per_s": 2.3, "median_lifetime_ps": 1.4, "percent_of_heat_capacity_that_carries_half_the_heat": 4.3}, "heat_carriers_along_the_worst_direction": {"median_speed_km_per_s": 1.4, "median_lifetime_ps": 1.4, "percent_of_heat_capacity_that_carries_half_the_heat": 1.3}, "frequency_below_which_heat_is_carried_cm-1": {"50%": 93, "90%": 457}, "percent_of_heat_by_frequency_cm-1": {"0 to 50": 26, "50 to 100": 26, "100 to 150": 11, "150 to 200": 9, "200 to 250": 0, "250 to 300": 0, "300 to 350": 0, "350 to 400": 6, "400 to 450": 12, "450 to 500": 7, "over 500": 5}, "percent_of_heat_by_branch": {"1": 15, "2": 21, "3": 16, "4": 1, "5": 2, "6": 3, "7 to 18": 41}, "modes_that_carry_the_most_heat": [{"branch": 3, "at": "q = (1/15, 0, 0)", "equivalent_wavevectors": 4, "frequency_cm-1": 29, "speed_km_per_s": 4.9, "lifetime_ps": 18, "percent_of_heat": 2.8}, {"branch": 2, "at": "q = (1/15, 1/15, 0)", "equivalent_wavevectors": 4, "frequency_cm-1": 24, "speed_km_per_s": 2.9, "lifetime_ps": 49, "percent_of_heat": 2.3}, {"branch": 2, "at": "q = (1/15, 0, 0)", "equivalent_wavevectors": 4, "frequency_cm-1": 18, "speed_km_per_s": 3.1, "lifetime_ps": 24, "percent_of_heat": 1.6}, {"branch": 3, "at": "q = (1/15, 0, 1/9)", "equivalent_wavevectors": 8, "frequency_cm-1": 34, "speed_km_per_s": 4.4, "lifetime_ps": 6.9, "percent_of_heat": 1.4}, {"branch": 2, "at": "q = (1/15, 1/15, 1/9)", "equivalent_wavevectors": 8, "frequency_cm-1": 27, "speed_km_per_s": 2.7, "lifetime_ps": 14, "percent_of_heat": 1.1}, {"branch": 2, "at": "q = (2/15, 1/15, 1/9)", "equivalent_wavevectors": 16, "frequency_cm-1": 40, "speed_km_per_s": 2.8, "lifetime_ps": 7.7, "percent_of_heat": 1.0}, {"branch": 2, "at": "q = (1/15, 0, 1/9)", "equivalent_wavevectors": 8, "frequency_cm-1": 22, "speed_km_per_s": 2.8, "lifetime_ps": 11, "percent_of_heat": 1.0}, {"branch": 3, "at": "q = (1/15, 1/15, 1/9)", "equivalent_wavevectors": 8, "frequency_cm-1": 45, "speed_km_per_s": 4.5, "lifetime_ps": 4.4, "percent_of_heat": 0.9}], "heat_capacity_weighted_anharmonic_linewidth_percent_of_frequency": 5.4, "cubic_forces_at_classical_thermal_displacements_percent_of_harmonic": 19, "four_phonon_percent_of_heat_carrying_phonons_scattering": 18, "tunnelling_percent_of_conductivity": 10}, "ground_state": {"method": "r²SCAN", "program": "our DFT code", "energy_above_hull_meV_per_atom": 24, "magnetic_order_without_4f_moments": "none"}, "notes_on_the_results": {"notes": ["The conductivity would be 22% higher without four-phonon scattering, and 3% lower in the relaxation-time approximation.", "Our own correction for the longest sound waves, which phono3py's mesh samples poorly, gives 5% of the conductivity.", "The grains' walls are taken to scatter every phonon. The conductivity in grains includes 0.25 W/(m K) of tunnelling, which was calculated again with the walls' scattering added to the modes' widths. The values by axis within one grain include tunnelling.", "Tunnelling isn't calculated again for the mean values without four-phonon scattering and with one isotope of each element, but is held at 0.25 W/(m K).", "By the fitted force constants, the lowest optical mode at Γ is 97 cm⁻¹, moving the atoms mostly perpendicular to c, with 83% of its kinetic energy on Cl and 17% on Ho; and the lowest mode of the waves that double the cell, at Z, is 36 cm⁻¹, moving the atoms mostly perpendicular to c, with 92% of its kinetic energy on Ho. Under 40 cm⁻¹ the fit can be off by tens of cm⁻¹, and can hide a weak instability. A mode can be low because its atoms are heavy, so these shares needn't show which atom is held most loosely.", "At 600 K its phonons are strongly damped. Heat then also shifts their frequencies, which is left out, and can change the value by a third or more.", "A separate calculation of its harmonic spectrum, by frozen waves, found no imaginary mode at its own wavevectors.", "The remaining notes are on the crystal's structure and ground state.", "The crystal lies 24 meV per atom above another structure of this formula, one built by analogy with a form of DyOCl, in space group R-3m."]}, "run_times": {"this_property": ["Drawing of randomly displaced supercells: 1 s on 4 vCPUs (AMD EPYC).", "Our DFT code, r²SCAN single point, 112 runs: from 7 s (18 atoms, 12 k-points) to 23 s (30 atoms, 12 k-points) on 4 vCPUs (AMD EPYC), summing to 27 min.", "Our DFT code, r²SCAN DFPT permittivity and Born charges with their ground state (6 atoms, 100 k-points, 400-point k-mesh for the field's response in a reduced basis, 1,152-point k-mesh for the sum of the electric susceptibility): 51 s on 4 vCPUs (AMD EPYC).", "phono3py and FourPhonon, phonon Boltzmann transport with three-phonon scattering and randomly sampled four-phonon processes, after a fit of force constants to given forces (6 atoms, 2,025 three-phonon q-points): 4.2 min on 16 vCPUs (AMD EPYC).", "Together these used 3.0 vCPU-hours."]}}